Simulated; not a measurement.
{"formula": "Li2YNpO6", "space_group": "R-3", "property": "refractive index and optical absorption", "method": {"name": "r²SCAN by independent particles, moved to HSE06's gap, without excitons, local fields, phonons or spin–orbit coupling", "program": "dft", "known_error": "In our tests on 54 crystals with direct gaps over 1.2 eV, it missed the refractive index measured below the gap by 3% on average, while Abbe numbers were about a quarter too high, and absorption near the edge was often only half the measured."}, "notes": ["The onsets share the error of HSE06's gap. In our three tests on gaps that end in an empty f level, HSE06 without spin–orbit coupling lay 0 to 1.1 eV above the measured optical gap.", "Coordinates of k are in the reciprocal axes of the conventional cell.", "The remaining notes are on the crystal's structure and ground state.", "Where empty 5f levels set the gap, that in r²SCAN can be far narrower than a hybrid functional's, and we haven't tested it against measurement.", "With spin–orbit coupling a gap in r²SCAN is usually too narrow, so it needn't be nearer the real one than the gap without."], "caution": "Some of these results are doubtful; see the notes after them.", "structure": {"cell": {"a": 5.306, "c": 15.391}, "sites": [["Li", "6c", 0, 0, 0.2032], ["Y", "3a", 0, 0, 0], ["Np", "3b", 0, 0, 0.5], ["O", "18f", 0.008, 0.3613, 0.2389]], "relaxed_in": "r²SCAN", "starting_structure": "a calculated one from the Alexandria database"}, "values": {"refractive_index_at_long_wavelengths": 2.08, "electronic_permittivity": 4.31, "refractive_index_at_589_nm": 2.15, "refractive_index_at_589_nm_by_polarisation": {"across c": 2.17, "along c": 2.12}, "birefringence_at_long_wavelengths": 0.033, "birefringence_at_589_nm": 0.044, "abbe_number": 17, "onset_of_direct_absorption_at_1_per_μm_eV": 3.16, "onset_above_band_gap_eV": 0.01, "onset_of_direct_absorption_at_10_per_μm_eV": 4.14, "direct_absorption_at_589_nm_per_μm": 0, "efficiency_of_an_ideal_solar_cell_0.5_μm_thick_by_direct_absorption_percent": 2.6}, "ground_state": {"method": "r²SCAN", "program": "dft", "energy_above_hull_meV_per_atom": 62, "magnetic_order": "none"}, "notes_on_the_results": {"notes": ["Every transition is moved up by 1.72 eV, which makes the least direct gap 3.16 eV, as in HSE06. That is also its band gap, to within 0.02 eV.", "The transition across r²SCAN's least direct gap, at the zone-boundary point k = (0, 0.5, 1), is forbidden or nearly so: its Kane energy 2|p|²/m is under 0.01 eV. No transition at that point up to 3.0 eV higher has a mean Kane energy of 1 eV.", "The polarisations' onsets lie close together: their spread, from where one reaches 1 per μm to where all do, is 0.04 eV.", "Up to 10 eV, the mean ε₂, smoothed by 0.1 eV, has 5 peaks, of which the lowest in energy and the most prominent are 0.36 at 3.3 eV, 6.1 at 4.7 eV, 6.7 at 7.5 eV and 5.1 at 9.1 eV.", "Sunlight (AM1.5G) offers 1.2 mA/cm² above the band gap of 3.15 eV, of which a film 500 nm thick on a mirror, with no reflection at its front, absorbs 1.0. With only the radiative loss of a perfect absorber with that gap, a film's efficiency would be 2.6%. That is as uncertain as the absorption near the edge.", "The shift exceeds the gap that it corrects, so the strength of the absorption near the edge is uncertain. With an empty 5f shell, the real absorption can begin far under HSE06's gap. UO₃'s begins about 1 eV under it (Wei et al., Chem. Sci. 16, 6744, 2025), and uranyl salts absorb from 2.5 eV (Skrodzki et al., Sci. Rep. 8, 11629, 2018), though our HSE06 gives UO₂F₂ a gap of 5.0 eV. If p, d or f levels of Np form a band edge, spin–orbit coupling mixes them, which can brighten a weak or forbidden transition, though not one that parity forbids. r²SCAN misplaces the f levels of Np, so the transitions from or to them are unreliable.", "Spin–orbit coupling, which is left out, narrows the least direct gap by 0.32 eV, and may move the onsets by as much. A solar cell's efficiency could be far from this one."]}, "run_times": {"this_property": ["HSE06 single point with band energies (10 atoms, 5×5×5 k-mesh, bands at 6 k-points): 81 s on 16 vCPUs (Intel Xeon).", "r²SCAN single point with independent-particle optics, 2 runs (10 atoms, 162 k-points): 16 s (1 k-point for the optics, 31 empty bands) and 13 min (46 empty bands, k·p interpolation between the k-points) on 4 vCPUs (Intel Xeon).", "Together these used 76 vCPU-minutes."]}}